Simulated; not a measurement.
{"series": "Cu adatoms on faces of Rh", "what_changes": "the face", "about": "These values are gathered from the members' own records, and the series may have further members that aren't given here. A pair of members is compared in the methods that have both. The methods disagree on it if two put it in opposite orders, each by more than any stated margin, and it's otherwise too close to tell if one is within that margin. Signs are counted likewise. A percentage is null where the mean size is within the margin. Agreement between methods doesn't show that they're right.", "quantities": [{"quantity": "barrier for hopping, in the easiest direction, in eV", "methods_and_checks": ["Plane-wave PAW in the DFT code. Sites and paths were searched on a learned potential that was corrected to each member's first method, and were converged in every semilocal one, while any hybrid's values are single points. A barrier for hopping is the highest saddle on the lowest route that was found from the adatom's lowest site to a copy of it, less that site's energy. On flat faces, mostly of metals, r²SCAN+rVV10's barriers have a median error of 26% against 87 measurements, which misses our mark of 20%."], "members": [{"member": "Rh(100)", "note": "Its own record lists a doubt.", "r²SCAN+rVV10": 0.656, "PBEsol": 0.675, "RPBE": 0.534}, {"member": "Rh(110)", "note": "Its own record lists a doubt.", "PBEsol": 0.536, "r²SCAN+rVV10": 0.492, "RPBE": 0.451}, {"member": "Rh(111)", "note": "Its own record lists a doubt.", "PBEsol": 0.121, "r²SCAN+rVV10": 0.12, "RPBE": 0.101}], "agreement": {"margin": 0.02, "all methods": {"on_each_member's_sign": {"agree": 3, "disagree": 0}, "on_each_pair's_order": {"agree": 3, "disagree": 0}}, "PBEsol against r²SCAN+rVV10": {"on_each_member's_sign": {"agree": 3, "disagree": 0}, "on_each_pair's_order": {"agree": 3, "disagree": 0}, "mean_difference": 0.0213, "mean_absolute_difference_as_percent_of_the_mean_size": 5.0, "mean_absolute_difference_in_changes_between_members_as_percent_of_their_mean_size": 8.0}, "RPBE against r²SCAN+rVV10": {"on_each_member's_sign": {"agree": 3, "disagree": 0}, "on_each_pair's_order": {"agree": 3, "disagree": 0}, "mean_difference": -0.0607, "mean_absolute_difference_as_percent_of_the_mean_size": 14.4, "mean_absolute_difference_in_changes_between_members_as_percent_of_their_mean_size": 19.2}}}, {"quantity": "adsorption energy, in eV", "methods_and_checks": ["Plane-wave PAW in the DFT code. Sites and paths were searched on a learned potential that was corrected to each member's first method, and were converged in every semilocal one, while any hybrid's values are single points. An adsorption energy is from the clean slab and the free atom, and is negative where the atom binds. Against 26 measured adsorption energies of metal atoms, nearly all on metals, r²SCAN+rVV10's median error is 26% (0.53 eV; always guessing the measured median gives 15%), and it binds too strongly in 21. That misses our mark of 10%."], "members": [{"member": "Rh(100)", "note": "Its own record lists a doubt.", "r²SCAN+rVV10": -3.979, "PBEsol": -3.922, "RPBE": -2.991}, {"member": "Rh(110)", "note": "Its own record lists a doubt.", "PBEsol": -4.124, "r²SCAN+rVV10": -4.076, "RPBE": -3.125}, {"member": "Rh(111)", "note": "Its own record lists a doubt.", "PBEsol": -3.428, "r²SCAN+rVV10": -3.449, "RPBE": -2.582}], "agreement": {"margin": 0.02, "all methods": {"on_each_member's_sign": {"agree": 3, "disagree": 0}, "on_each_pair's_order": {"agree": 3, "disagree": 0}}, "PBEsol against r²SCAN+rVV10": {"on_each_member's_sign": {"agree": 3, "disagree": 0}, "on_each_pair's_order": {"agree": 3, "disagree": 0}, "mean_difference": 0.01, "mean_absolute_difference_as_percent_of_the_mean_size": 1.1, "mean_absolute_difference_in_changes_between_members_as_percent_of_their_mean_size": 16.7}, "RPBE against r²SCAN+rVV10": {"on_each_member's_sign": {"agree": 3, "disagree": 0}, "on_each_pair's_order": {"agree": 3, "disagree": 0}, "mean_difference": 0.935, "mean_absolute_difference_as_percent_of_the_mean_size": 24.4, "mean_absolute_difference_in_changes_between_members_as_percent_of_their_mean_size": 19.3}}}]}